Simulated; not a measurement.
{"formula": "Mg2PN3", "space_group": "Cmc2_1", "property": "surface energy and band edges", "of": {"face": "(1 1 0)", "termination": "N, with MgPN at 0.27 Å beneath it as cut"}, "method": {"name": "r²SCAN on a slab, with HSE06 for the band edges that are marked so", "program": "dft", "known_error": "In our tests on ten faces, ionisation energies were on average 0.4 eV off in HSE06 and 0.8 in r²SCAN, and up to 1.1 and 1.7 too low (MgO), and seven faces' affinities 0.3 and 0.4 eV off on average, and up to 0.9 and 1.2; the surface energy is untested."}, "notes": ["The band edges are the crystal's own, and leave out the face's states in the gap.", "The cut breaks 7.6 Mg–N (2.07 Å) and 7.6 P–N (1.68 Å) bonds per nm², for the two new faces together.", "The slab is bare and stoichiometric. A learned potential (PET-OMat) chose its cut and starting positions, from which r²SCAN relaxed it, with its middle held. A reconstruction may have been missed.", "The remaining notes are on the crystal's structure and ground state.", "The gap in r²SCAN is typically 20 to 30% too narrow, by our tests."], "structure": {"cell": {"a": 9.724, "b": 5.653, "c": 4.707}, "sites": [["Mg", "8b", 0.1633, 0.1662, 0], ["P", "4a", 0, 0.338, 0.4778], ["N", "4a", 0, 0.3901, 0.1233], ["N", "8b", 0.1405, 0.1969, 0.5496]], "relaxed_in": "r²SCAN", "starting_structure": "a calculated one from the Materials Project", "slab": {"atoms": 60, "thickness_A": 24.4, "surface_cell": {"a": 4.71, "b": 5.62, "gamma": 90.0}}}, "values": {"surface_energy_J_per_m2": 1.87, "ionisation_energy_eV": 5.49, "electron_affinity_eV": 1.19, "ionisation_energy_hse06_eV": 6.05, "electron_affinity_hse06_eV": 0.98, "gap_at_face_eV": 3.26, "empty_surface_states_below_conduction_bottom_eV": 1.03, "tensile_surface_stress_averaged_over_directions_N_per_m": -1.4, "outer_atoms_move_out_from_slab_middle_A": {"N": -0.1}}, "ground_state": {"method": "r²SCAN", "program": "dft", "energy_above_hull_meV_per_atom": 0, "magnetic_order": "none"}, "run_times": {"this_property": ["The learned potential PET-OMat, first guess at the structure, which DFT may not use (12 atoms): 11 s on 4 vCPUs (AMD EPYC).", "The learned potential PET-OMat, screening and relaxations of candidate slabs, 4 runs (at most 128 atoms): from 88 s (1 face) to 6.7 min (13 faces) on 16 vCPUs (Intel Xeon), summing to 12 min.", "r²SCAN relaxation in a fixed cell, 6 runs (cell with vacuum): from 51 s (36 atoms, 12 k-points, 4 steps) to 6.9 min (72 atoms, 8 k-points, 5 steps) on 16 vCPUs, summing to 16 min.", "r²SCAN single point, 8 runs: from 8 s (12 atoms, 96 k-points) to 1.7 min (36 atoms, 20 k-points, cell with vacuum) on 4 vCPUs, summing to 5.1 min.", "r²SCAN single point, 8 runs: from 7 s (12 atoms, 1,400 k-points) to 10 min (60 atoms, 16 k-points, cell with vacuum) on 16 vCPUs, summing to 19 min.", "r²SCAN single point with band energies, 3 runs (cell with vacuum): from 76 s (72 atoms, 15 k-points, bands at 18 k-points) to 2.9 min (60 atoms, 20 k-points, bands at 28 k-points) on 16 vCPUs, summing to 6.2 min.", "r²SCAN single point with band energies, 2 runs (12 atoms, bands at 1 k-point): 5 s (48 k-points) and 7 s (75 k-points) on 4 vCPUs (Intel Xeon).", "HSE06 single point with band energies (12 atoms, 48 k-points, bands at 5 k-points): 38 s on 16 vCPUs (Intel Xeon).", "HSE06 single point, 3 runs (cell with vacuum): from 60 s to 3.4 min (both of those: 36 atoms, 9 k-points) on 16 vCPUs (AMD EPYC), summing to 7.3 min.", "Together these used 17 vCPU-hours.", "These runs were for 4 cuts of its faces together."]}}